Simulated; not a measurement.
{"formula": "CsBiMn2I8", "space_group": "R-3", "property": "electric field gradients and quadrupole couplings", "method": {"name": "r²SCAN+U+rVV10 (U = 1.7 eV on Mn)", "program": "dft", "known_error": "In our tests on 74 crystals, none a known magnet or with a U, 83 quadrupole couplings lay typically 10% from the measured ones, but small ones can be far off, and in four salts with nearly degenerate d orbitals Fe's Mössbauer splittings were mostly 1.6 to 3 times too large."}, "notes": ["The gradients are for atoms at rest. Vzz is the tensor's principal value of largest size. A coupling is the size of eQVzz/h, for the isotope's tabulated quadrupole moment Q (Stone, IAEA, INDC(NDS)-0833, 2021, and for Bi arXiv:2503.19488). A site's number counts its element's sites in the structure's order. The gradients are calculated with harder PAW data than usual, which can change the gradients at elements other than Bi by about a tenth.", "Spin–orbit coupling is left out, which can move the gradients at and beside Bi and I. In our tests it moved some heavy elements' by next to nothing, and Bi's in Bi₂Se₃ by over half.", "The gradients are those of the magnetic state, whose order, uneven filling of the orbitals or slight distortion can give a site a gradient or an asymmetry that the structure's symmetry forbids. Where it makes a site's atoms differ, the largest is given. An NQR line leaves out the hyperfine field of that order, which would split it.", "The remaining notes are on the crystal's structure and ground state.", "In our tests on five chlorides and bromides, the gap in r²SCAN with a U was up to 1.5 eV too narrow.", "With spin–orbit coupling a gap in r²SCAN+U+rVV10 is usually too narrow, so it needn't be nearer the real one than the gap without.", "r²SCAN+U+rVV10 can choose the wrong magnetic order, or give one to a crystal that really has none."], "caution": "Some of these results are doubtful; see the notes after them.", "values": {"sites": {"Cs": {"Vzz_1e21_V_per_m2": 3.0, "asymmetry": 0.0, "isotope": "133Cs", "quadrupole_coupling_size_MHz": 0.249, "highest_NQR_line_MHz": 0.053}, "Bi": {"Vzz_1e21_V_per_m2": 0.055, "asymmetry": 0.0, "Vzz_axis": "along c", "isotope": "209Bi", "quadrupole_coupling_size_MHz": 0.563, "highest_NQR_line_MHz": 0.094}, "Mn": {"Vzz_1e21_V_per_m2": -2.74, "asymmetry": 0.0, "isotope": "55Mn", "quadrupole_coupling_size_MHz": 21.9, "highest_NQR_line_MHz": 6.56}, "I1": {"Vzz_1e21_V_per_m2": 25.8, "asymmetry": 0.0, "isotope": "127I", "quadrupole_coupling_size_MHz": 429, "highest_NQR_line_MHz": 129}, "I2": {"Vzz_1e21_V_per_m2": 37.8, "asymmetry": 0.82, "isotope": "127I", "quadrupole_coupling_size_MHz": 629, "highest_NQR_line_MHz": 171}}}, "structure": {"cell": {"a": 7.425, "c": 31.707}, "sites": [["Cs", "3a", 0, 0, 0], ["Bi", "3b", 0, 0, 0.5], ["Mn", "6c", 0, 0, 0.25], ["I", "6c", 0, 0, 0.333], ["I", "18f", 0.0078, 0.3152, 0.1106]], "relaxed_in": "r²SCAN+U+rVV10 (U = 1.7 eV on Mn)", "starting_structure": "a calculated one from the Alexandria database"}, "ground_state": {"method": "r²SCAN+U+rVV10", "program": "dft", "energy_above_hull_meV_per_atom": 71, "magnetic_order": "antiferromagnetic"}, "notes_on_the_results": {"notes": ["By Löwdin's projections, Bi's p orbital along the axis of Vzz holds 0.76 electrons, and the two across it 0.76 each on average. These counts move charge from anions to cations, so they compare only between sites with like neighbours, and to about 0.03 electron. In our tests an imbalance of under 0.2 electron followed the gradient poorly.", "Where the asymmetry is near 1, Vzz's sign and axis say little."]}, "run_times": {"this_property": ["r²SCAN+U+rVV10 single point with electric field gradients (12 atoms, 81 k-points, spin-polarised, 800 eV cutoff): 2.5 min on 16 vCPUs (Intel Xeon).", "r²SCAN+U+rVV10 single point (12 atoms, 81 k-points, spin-polarised): 98 s on 16 vCPUs (Intel Xeon).", "Together these used 66 vCPU-minutes."]}}